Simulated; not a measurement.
{"formula": "Ru2TiSn", "space_group": "Fm-3m", "property": "spin–orbit splittings at the band edges", "method": {"name": "r²SCAN with spin–orbit coupling", "program": "dft", "known_error": "In our tests on 11 semiconductors with no atom heavier than tellurium, r²SCAN's split-off energies were typically 5% under the measured ones (in Carrier and Wei, arXiv:cond-mat/0403409), while its gaps are usually too narrow, and its spin splittings have had only one test against measurement (Sakano et al., arXiv:1205.3005)."}, "notes": ["The bands, and so the gap, were made self-consistent with spin–orbit coupling, with no atom moved.", "The crystal has an inversion, which with time reversal keeps every level twofold, so no band's spins are split.", "The remaining notes are on the crystal's structure and ground state.", "The ground state's two gaps alone don't show whether spin–orbit coupling has inverted the bands.", "In an intermetallic compound, boride, carbide or silicide of a transition metal, the gap in r²SCAN can be too wide as well as too narrow."], "structure": {"cell": {"a": 6.252}, "sites": [["Ru", "8c", 0.25, 0.25, 0.25], ["Ti", "4a", 0, 0, 0], ["Sn", "4b", 0.5, 0.5, 0.5]], "relaxed_in": "r²SCAN", "starting_structure": "a calculated one from the Materials Cloud three-dimensional crystals database, as copied in the data set Massive Atomic Diversity"}, "values": {"r²SCAN_gap_without_the_coupling_eV": 0.14, "r²SCAN_gap_with_the_coupling_eV": 0.14, "valence_top_at": "Γ", "conduction_bottom_at": "X", "valence_split_off_energy_eV": 0.003, "valence_spin_splitting_meV": 0, "valence_spin_splitting_coefficient_α_eV_Å": 0, "conduction_spin_splitting_meV": 0, "conduction_spin_splitting_coefficient_α_eV_Å": 0}, "ground_state": {"method": "r²SCAN", "program": "dft", "energy_above_hull_meV_per_atom": 0, "magnetic_order": "none"}, "notes_on_the_results": {"notes": ["Without the coupling, the valence edge at Γ is a threefold level. With it, the edge there is fourfold, counting spins, and a twofold level lies 3.2 meV lower, which is the split-off energy.", "Without the coupling, the conduction edge isn't a threefold level that lies clear of the other bands, so it gets no split-off energy."]}, "run_times": {"this_property": ["r²SCAN+SOC single point with band energies (4 atoms, 6×6×6 k-mesh, with a search for the band edges): 26 s on 4 vCPUs (Intel Xeon)."]}}